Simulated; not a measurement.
{"formula": "Pd3Pt2Au2", "space_group": "P-1", "property": "Mössbauer parameters", "of": {"nucleus": "197Au"}, "method": {"name": "r²SCAN", "program": "dft", "known_error": "Those of linear gold(I) were 11 to 38% too small, and those of square-planar gold(III) up to 1.9 mm/s off, most of all where the measured one is near zero. These runs use the DFT code's usual PAW data, as the ground state did."}, "notes": ["The hyperfine field rests on the calculated magnetic order, leaves out its orbital and dipolar parts, which can be as large, and isn't given as a value. It has hardly been tested at this nucleus, and may be several times off.", "Spin–orbit coupling is left out, which can move the gradients at and beside Pt and Au. In our tests it moved some heavy elements' by next to nothing, and Bi's in Bi₂Se₃ by over half.", "The gradients are those of the magnetic state, whose order, uneven filling of the orbitals or slight distortion can give a site a gradient or an asymmetry that the structure's symmetry forbids."], "caution": "The crystal's structure or ground state is in some doubt; see the notes after the results.", "values": {"sites": {"Au": {"isomer_shift_mm_per_s": null, "quadrupole_splitting_mm_per_s": -0.19, "Vzz_1e21_V_per_m2": -1.81, "asymmetry": 0.25, "Vzz_axis": "at 50° to its shortest bond (to Pd)", "contact_hyperfine_field_T": null}}}, "structure": {"cell": {"a": 4.838, "b": 4.866, "c": 4.912, "alpha": 99.59, "beta": 99.15, "gamma": 100.16}, "sites": [["Pd", "1a", 0, 0, 0], ["Pd", "2i", 0.4329, 0.8598, 0.7158], ["Pt", "2i", 0.2834, 0.5714, 0.134], ["Au", "2i", 0.1466, 0.2869, 0.5715]], "relaxed_in": "r²SCAN", "starting_structure": "a calculated one from the Alexandria database"}, "ground_state": {"method": "r²SCAN", "program": "dft", "energy_above_hull_meV_per_atom": 63, "magnetic_order": "ferromagnetic", "kind_of_order_is_decided_in_this_method": false}, "notes_on_the_results": {"notes": ["The parameters are for atoms at rest. Velocities are for the γ ray of 77.3 keV. The splitting has the sign of eQVzz, for the ground level's tabulated quadrupole moment Q of +547 mb (Stone, IAEA, INDC(NDS)-0833, 2021).", "At Au the isomer shift comes out as +0.31 mm/s.", "At Au the calculation gives a contact hyperfine field of −15.3 T, counted as positive along the crystal's net spin moment.", "By Löwdin's projections in the DFT code, Au's d orbitals hold 9.69 electrons, and dxy + dx²−y² − (dxz + dyz)/2 − dz² is +0.01, with z along the axis of Vzz. These counts move charge from anions to cations, so they compare only between sites with like neighbours, and to about 0.03 electron. A positive imbalance makes Vzz more positive, but uneven p orbitals, which aren't counted, often outweigh it.", "The isomer shift is against a source in Pt, from the density at the nucleus by a straight line that is fitted to the measured shifts of 12 sites. It misses those by nearly a fifth of their range, so the shift isn't given as a value.", "The remaining notes are on the crystal's structure and ground state.", "The magnetic order is undecided, since the lowest states are too close to rank with confidence. DFT often gives a metal weak moments that the real one lacks, so this one's may not be real.", "The moments vanish in a run with spin–orbit coupling, so the magnetic order that is given may exist only without it."]}, "run_times": {"this_property": ["r²SCAN single point with electric field gradients (7 atoms, 4,080 k-points, spin-polarised): 2.5 min on 60 vCPUs (Intel Xeon).", "r²SCAN single point with electric field gradients on a coarser k-mesh as a check (7 atoms, 2,000 k-points, spin-polarised): 1.8 min on 16 vCPUs (Intel Xeon).", "r²SCAN single point (7 atoms, 910 k-points, spin-polarised): 2.0 min on 16 vCPUs (AMD EPYC).", "Together these used 3.5 vCPU-hours."]}}